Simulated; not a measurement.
{"formula": "C10H28Cl4P4Si", "space_group": "P-1", "property": "electric field gradients and quadrupole couplings", "method": {"name": "r²SCAN+rVV10", "program": "dft", "known_error": "In our tests on 74 crystals, 83 quadrupole couplings of various elements lay typically 10% from the measured ones, and within 25% four times in five, though small ones can be far off."}, "notes": ["The gradients are for atoms at rest. Vzz is the tensor's principal value of largest size. A coupling is the size of eQVzz/h, for the isotope's tabulated quadrupole moment Q (Stone, IAEA, INDC(NDS)-0833, 2021). A site's number counts its element's sites in the structure's order.", "Our tests had no ²H. Where water or a CH₃, NH₃ or NH₄ group turns, a measured coupling is an average, and can be far smaller.", "The remaining notes are on the crystal's structure and ground state.", "In a crystal of molecules, the gap in r²SCAN+rVV10 was typically 35 to 45% narrower than by G₀W₀ in our tests."], "caution": "Some of these results are doubtful; see the notes after them.", "structure": {"cell": {"a": 6.585, "b": 8.539, "c": 8.982, "alpha": 90.1, "beta": 89.89, "gamma": 87.19}, "sites": [["Si", "1a", 0, 0, 0], ["C", "2i", 0.0193, 0.3613, 0.8247], ["C", "2i", 0.1864, 0.6594, 0.5517], ["C", "2i", 0.2753, 0.8427, 0.3008], ["C", "2i", 0.3536, 0.6851, 0.0209], ["C", "2i", 0.4287, 0.2202, 0.4785], ["P", "2i", 0.1568, 0.7875, 0.1282], ["P", "2i", 0.3873, 0.6747, 0.4109], ["H", "2i", 0.0463, 0.6229, 0.5005], ["H", "2i", 0.0989, 0.3953, 0.9248], ["H", "2i", 0.066, 0.537, 0.2215], ["H", "2i", 0.1307, 0.315, 0.7442], ["H", "2i", 0.1554, 0.7704, 0.6101], ["H", "2i", 0.1658, 0.9152, 0.366], ["H", "2i", 0.2368, 0.5705, 0.6325], ["H", "2i", 0.293, 0.6547, 0.9122], ["H", "2i", 0.3112, 0.175, 0.5504], ["H", "2i", 0.3571, 0.3022, 0.3991], ["H", "2i", 0.3977, 0.9175, 0.2682], ["H", "2i", 0.4032, 0.5794, 0.0816], ["H", "2i", 0.4813, 0.7599, 0.0047], ["H", "2i", 0.4975, 0.8768, 0.5837], ["Cl", "2i", 0.1489, 0.1753, 0.1426], ["Cl", "2i", 0.2549, 0.0058, 0.8356]], "relaxed_in": "r²SCAN+rVV10", "starting_structure": "a measured one from the Crystallography Open Database"}, "values": {"sites": {"Si": {"Vzz_1e21_V_per_m2": -4.18, "asymmetry": 0.07}, "C1": {"Vzz_1e21_V_per_m2": 1.01, "asymmetry": 0.19}, "C2": {"Vzz_1e21_V_per_m2": 0.62, "asymmetry": 0.69}, "C3": {"Vzz_1e21_V_per_m2": 0.87, "asymmetry": 0.82}, "C4": {"Vzz_1e21_V_per_m2": 1.08, "asymmetry": 0.4}, "C5": {"Vzz_1e21_V_per_m2": 0.65, "asymmetry": 0.38}, "P1": {"Vzz_1e21_V_per_m2": -4.45, "asymmetry": 0.12}, "P2": {"Vzz_1e21_V_per_m2": -13.3, "asymmetry": 0.27}, "H1": {"Vzz_1e21_V_per_m2": 2.86, "asymmetry": 0.0, "isotope": "2H", "quadrupole_coupling_size_MHz": 0.198, "highest_NQR_line_MHz": 0.149}, "H2": {"Vzz_1e21_V_per_m2": 2.83, "asymmetry": 0.01, "isotope": "2H", "quadrupole_coupling_size_MHz": 0.195, "highest_NQR_line_MHz": 0.147}, "H3": {"Vzz_1e21_V_per_m2": 2.75, "asymmetry": 0.01, "isotope": "2H", "quadrupole_coupling_size_MHz": 0.19, "highest_NQR_line_MHz": 0.143}, "H4": {"Vzz_1e21_V_per_m2": 2.85, "asymmetry": 0.01, "isotope": "2H", "quadrupole_coupling_size_MHz": 0.197, "highest_NQR_line_MHz": 0.148}, "H5": {"Vzz_1e21_V_per_m2": 2.74, "asymmetry": 0.0, "isotope": "2H", "quadrupole_coupling_size_MHz": 0.189, "highest_NQR_line_MHz": 0.142}, "H6": {"Vzz_1e21_V_per_m2": 2.76, "asymmetry": 0.02, "isotope": "2H", "quadrupole_coupling_size_MHz": 0.191, "highest_NQR_line_MHz": 0.144}, "H7": {"Vzz_1e21_V_per_m2": 2.82, "asymmetry": 0.0, "isotope": "2H", "quadrupole_coupling_size_MHz": 0.195, "highest_NQR_line_MHz": 0.146}, "H8": {"Vzz_1e21_V_per_m2": 2.82, "asymmetry": 0.01, "isotope": "2H", "quadrupole_coupling_size_MHz": 0.195, "highest_NQR_line_MHz": 0.147}, "H9": {"Vzz_1e21_V_per_m2": 2.82, "asymmetry": 0.01, "isotope": "2H", "quadrupole_coupling_size_MHz": 0.195, "highest_NQR_line_MHz": 0.147}, "H10": {"Vzz_1e21_V_per_m2": 2.81, "asymmetry": 0.0, "isotope": "2H", "quadrupole_coupling_size_MHz": 0.194, "highest_NQR_line_MHz": 0.146}, "H11": {"Vzz_1e21_V_per_m2": 2.72, "asymmetry": 0.02, "isotope": "2H", "quadrupole_coupling_size_MHz": 0.188, "highest_NQR_line_MHz": 0.142}, "H12": {"Vzz_1e21_V_per_m2": 2.78, "asymmetry": 0.02, "isotope": "2H", "quadrupole_coupling_size_MHz": 0.192, "highest_NQR_line_MHz": 0.145}, "H13": {"Vzz_1e21_V_per_m2": 2.72, "asymmetry": 0.01, "isotope": "2H", "quadrupole_coupling_size_MHz": 0.188, "highest_NQR_line_MHz": 0.142}, "H14": {"Vzz_1e21_V_per_m2": 2.82, "asymmetry": 0.01, "isotope": "2H", "quadrupole_coupling_size_MHz": 0.195, "highest_NQR_line_MHz": 0.146}, "Cl1": {"Vzz_1e21_V_per_m2": 17.5, "asymmetry": 0.23, "Vzz_axis": "towards a neighbouring Si", "isotope": "35Cl", "quadrupole_coupling_size_MHz": 34.5, "highest_NQR_line_MHz": 17.4}, "Cl2": {"Vzz_1e21_V_per_m2": 17.3, "asymmetry": 0.22, "Vzz_axis": "towards a neighbouring Si", "isotope": "35Cl", "quadrupole_coupling_size_MHz": 34.1, "highest_NQR_line_MHz": 17.2}}}, "ground_state": {"method": "r²SCAN+rVV10", "program": "dft", "energy_above_hull_meV_per_atom": 34, "magnetic_order": "none"}, "notes_on_the_results": {"notes": ["By Löwdin's projections, Cl1's p orbital along the axis of Vzz holds 1.62 electrons, and the two across it 1.94 each on average; Cl2's p orbital along the axis of Vzz holds 1.62 electrons, and the two across it 1.94 each on average. These counts move charge from anions to cations, so they compare only between sites with like neighbours, and to about 0.03 electron. In our tests such counts followed large changes of a gradient, but not always those of about 10%.", "Where the asymmetry is near 1, Vzz's sign and axis say little."]}, "run_times": {"this_property": ["r²SCAN+rVV10 single point with electric field gradients (47 atoms, 90 k-points): 25 s on 16 vCPUs (Intel Xeon).", "r²SCAN+rVV10 single point (47 atoms, 90 k-points): 43 s on 16 vCPUs (Intel Xeon).", "Together these used 18 vCPU-minutes."]}}